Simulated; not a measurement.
{"formula": "KLaMgBr6", "space_group": "P-31c", "property": "effective masses", "method": {"name": "r²SCAN+rVV10 without spin–orbit coupling or phonons, as the bare bands' conductivity masses, averaged over each edge's carriers at 300 K", "program": "The DFT code and BoltzTraP2 26.3.1"}, "notes": ["A carrier's mass is the harmonic mean over directions.", "The distance to the next band is the least at one k-point, among the states within 0.1 eV of the edge.", "Values are capped at 50 mₑ. A heavier mass is only rough, and the interpolation's noise can make it far too light.", "Coordinates of k are in the reciprocal axes of the conventional cell.", "The remaining notes are on the crystal's structure and ground state.", "The gap of a halide in r²SCAN+rVV10 is typically 25 to 35% too narrow, by our tests."], "caution": "Some of these results are doubtful; see the notes after them.", "structure": {"cell": {"a": 7.294, "c": 13.582}, "sites": [["K", "2b", 0, 0, 0], ["La", "2c", "1/3", "2/3", 0.25], ["Mg", "2d", "2/3", "1/3", 0.25], ["Br", "12i", 0.0272, 0.3798, 0.6331]], "relaxed_in": "r²SCAN+rVV10", "starting_structure": "a calculated one from the Alexandria database"}, "values": {"electron_mass_mₑ": "over 50", "electron_masses_by_direction_mₑ": {"in the ab plane": "over 50", "along c": "over 50"}, "electron_density_of_states_mass_mₑ": 48, "effective_density_of_conduction_states_at_300_K_per_cm3": 8.5e+21, "conduction_bottom_at": "Γ", "distance_to_the_next_conduction_band_eV": 0.0, "hole_mass_mₑ": 5.4, "hole_masses_by_direction_mₑ": {"in the ab plane": 15, "along c": 2.4}, "hole_density_of_states_mass_mₑ": 14, "effective_density_of_valence_states_at_300_K_per_cm3": 1.2e+21, "valence_top_at": "near k = (0.24, 0, 0)", "distance_to_the_next_valence_band_eV": 0.0}, "ground_state": {"method": "r²SCAN+rVV10", "program": "dft", "energy_above_hull_meV_per_atom": 68, "magnetic_order": "none"}, "notes_on_the_results": {"notes": ["The conduction band comes within 0.02 eV of its bottom at a point near k = (0.24, 0, 0) too.", "Electrons, whose edge lies at Γ: 520 mₑ in the ab plane and 3100 along c, with a harmonic mean of 720. Their band comes within 0.02 eV of that edge at a point near k = (0.24, 0, 0), where the gap counts as direct. Their density-of-states mass, with all bands and valleys, is 48.4 mₑ. At the edge's own wavevector, the next band lies 0.01 eV higher. Among the states within 0.1 eV of the edge, that vertical distance falls to zero.", "HSE06 puts a band edge in another valley, so the masses may differ from these.", "With spin–orbit coupling the valence top is at Γ, so the holes' masses may differ from these."], "on_the_method": {"known_error": "We have no test on bands as narrow as its electrons' and holes', whose masses depend strongly on the functional, and whose real carriers often hop as small polarons."}}, "run_times": {"this_property": ["r²SCAN+rVV10 single point with band energies, 6 runs (18 atoms, 32 k-points): from 3 s (bands at 8 k-points) to 75 s (bands at 320 k-points) on 16 vCPUs, summing to 3.4 min.", "r²SCAN+rVV10 single point with band energies (18 atoms, 32 k-points, bands at 2 k-points): 24 s on 4 vCPUs (Intel Xeon).", "BoltzTraP2, band interpolation and Boltzmann transport (18 atoms, 28 bands, 357 irreducible k-points): 12 s on 4 vCPUs (AMD EPYC).", "Together these used 56 vCPU-minutes."]}}